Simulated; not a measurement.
{"formula": "BaMgAg2Zn", "space_group": "Imm2", "property": "optical response and colour of a metal", "method": {"name": "r²SCAN", "program": "dft", "known_error": "In our tests on 21 metals, its reflectance near 633 nm missed the measured one by 4 percentage points in the median, but by 19 to 28 in copper, TiN and AuAl₂, and in an earlier test by 38 in VN."}, "notes": ["The spectrum is that of independent particles, without local fields or spin–orbit coupling. The free electrons' damping isn't calculated, but taken as 0.1 eV. The transitions between bands are smeared by 0.1 eV, and their lifetimes, which would smooth peaks and dips, are left out.", "A reflectance is a flat surface's at normal incidence, and the colour is that of its mirror reflection in daylight. They and ε are means over polarisations. The film is free-standing and has that mean ε, and the sunlight is AM1.5G. The sphere is far smaller than the wavelength, and a value for a range is a mean over photon energy. The dip is the lowest clear local minimum from 390 to 750 nm, and its place is only rough.", "r²SCAN puts the filled d bands of Ag too high, so any transitions from them begin too low, in a true metal by some tenths of an eV.", "The lowest plasmon is taken as the first energy at which ε₁ rises through zero with an ε₂ under 2, or under 5 if that zero is sharp. The strongest peak of energy loss can lie far higher. Over 8 eV ε₁ often grazes zero, so the plasmon can be many eV wide, and another zero could have counted. Its energy hasn't been tested against measurement."], "structure": {"cell": {"a": 4.373, "b": 4.523, "c": 12.462}, "sites": [["Ba", "2a", 0, 0, 0], ["Mg", "2b", 0, 0.5, 0.2515], ["Ag", "2a", 0, 0, 0.6088], ["Ag", "2b", 0, 0.5, 0.7563], ["Zn", "2a", 0, 0, 0.3848]], "relaxed_in": "r²SCAN", "starting_structure": "a calculated one from the Alexandria database"}, "values": {"unscreened_plasma_energy_of_free_electrons_eV": 4.69, "least_unscreened_plasma_energy_over_polarisations_eV": 4.47, "polarisation_of_plasmon_and_onset": "none, as they are those of the mean ε", "lowest_plasmon_eV": 8.26, "interband_onset_eV": null, "reflectance_percent": {"450 nm": 61, "550 nm": 69, "633 nm": 70, "650 nm": 71}, "permittivity_at_633_nm": {"ε1": -11, "ε2": 9.8}, "dip_in_reflectance": {"wavelength_nm": 430, "reflectance_percent": 58}, "interband_ε2": {"0.5 eV": 99, "0.75 eV": 61, "1 eV": 44, "1.25 eV": 29, "1.5 eV": 15, "2 eV": 9.5, "3 eV": 5.9, "5 eV": 4.0}, "plasmonic_quality_−ε1/ε2_at_633_nm": 1.1, "colour_CIELAB": {"L*": 86, "a*": -3, "b*": 6, "C*": 7}, "sunlight_absorbed_by_an_opaque_piece_percent": 26, "daylight_through_a_10_nm_film_percent": 38, "width_of_hyperbolic_range_eV": 0.0, "absorption_of_a_small_sphere_in_water_um2_per_um3": {"400 to 700 nm": 29, "700 to 1350 nm": 3.5}, "mean_interband_ε2_from_800_to_2500_nm": 46}, "ground_state": {"method": "r²SCAN", "program": "dft", "energy_above_hull_meV_per_atom": 67, "magnetic_order": "none"}, "notes_on_the_results": {"notes": ["The free electrons' plasma energy is 4.69 eV (4.7 along a, 4.9 along b and 4.5 along c). With the transitions between bands, the lowest plasmon lies at 8.26 eV, where the mean ε₁ rises through zero and ε₂, with the free electrons' part, is 1.3. By axis, the lowest plasmons are: none under 8 eV along a, 8.00 eV along b and none under 8 eV (a zero at 4.56 eV is too damped) along c.", "Up to 8 eV, the mean ε₂ of the transitions between bands has local peaks of 100 at 0.5 eV and 4.1 at 5.1 eV. It is already over 1 at 0.3 eV, the lowest energy that is looked at, so no onset is given. A clear window, in which it stays under 1 just above the plasmon, is looked for only where the plasmon lies under 5 eV.", "At 633 nm, by axis, ε is −11 + 10i along a, −8.3 + 10i along b and −13 + 8.7i along c. Depending on the polarisation, it reflects 70% along a, 64% along b and 76% along c, a contrast of 13 points by the unrounded values.", "Between 0.5 and 5 eV, a small sphere of it in water absorbs with its most prominent peak at 3.77 eV, where its cross-section for each volume is 131 μm² per μm³ and ε is −3.0 + 2.5i for the polarisation that absorbs most. The sphere's plasmon needs ε₁ near −3.5 and a small ε₂.", "From 4.56 eV to 4.99 eV, ε₁ is negative for one polarisation and positive for another. But to count as hyperbolic it has to be larger in size than ε₂ in both, and no such range is 0.05 eV wide. Within that stretch it comes nearest at 4.84 eV, where ε is −0.14 + 3.4i along a, −0.55 + 2.8i along b and 0.47 + 4.3i along c."]}, "run_times": {"this_property": ["r²SCAN single point with independent-particle optics (5 atoms, 480 k-points, 240-point k-mesh for the optics, 77 bands, k·p interpolation between the k-points): 63 s on 4 vCPUs (AMD EPYC)."]}}